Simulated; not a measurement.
{"material": "amorphous SiO₂/largely crystalline HfO₂ with an oxide layer of 75% Ta and 25% Ca", "family": "dipole layers between amorphous silica and largely crystalline hafnia", "design": {"dopant": "Ca", "codopant": "Ta", "share": 75}, "added_cations_1e14_per_cm2": {"Ca": 1.81, "Ta": 5.44}, "method": "Learned potentials made this structure. NEP89 quenched the two films, and PET-MAD relaxed them, and then, with every mass set to 25 u, melted the middle of the stack at 5000 K, held it at 3200 K for 4.5 ps, cooled it to 1400 K in 9 ps and then to 100 K, and relaxed it. r²SCAN at 500 eV (PAW, Γ point, dipole correction) then relaxed it for up to 12 steps, towards 0.12 eV/Å. Atoms tagged 0 stayed where the potentials put them, and those tagged 2 moved as one body. The undoped stacks' and crystalline oxides' values were calculated beforehand in the DFT code, with the same PAW files. A threshold shift is the vacuum step of a blank, which is the same stack with a layer of HfO₂, less this stack's.", "check_against_measurements": "This method missed its check: for six elements, differences between mean shifts were 0.32 V off, where 0.25 was allowed and predicting no change gives 0.44. That supports a large change's direction, and not its size. The other quantities are unchecked. No measured shift was compared for Ca.", "limits": "There is no silicon channel, gate metal or fixed charge, and the layer was put at the interface by hand. The potentials have no explicit long-range electrostatics. PET-MAD's energies favour large dipoles more than r²SCAN's do, so it probably exaggerates differences between layers. The slab's free faces can set its gap. The melt's height is fixed by an assumed volume for each oxide, which the added thickness mostly repeats.", "note": "This is one small glass. Its step scatters from glass to glass by 0.6 to 1.2 V, depending on the layer, so only the mean of many is a prediction. A state's shares are as the DFT code divides it among the atoms, and another division would give other shares.", "zero_of_the_shifts": "The blank only adds HfO₂ to HfO₂, which should shift nothing, yet its vacuum step lies 0.26 ± 0.05 V from that of the stack with no layer, for an unknown cause. So the zero of these shifts is unsure by about that much, and those from the blank were mostly more negative than the measured ones.", "threshold_shift_of_all_cells_V": {"mean": -0.268, "standard_error": 0.07, "cells": 128, "mean_from_the_stack_with_no_layer": -0.003}, "r2SCAN": {"vacuum_step_hafnia_less_silica_eV": -2.178, "slab_gap_eV": 2.788, "highest_filled_state_shares": {"Si": 0.05, "O": 0.93, "Hf": 0.0, "Ta": 0.01, "Ca": 0.01}, "lowest_empty_state_shares": {"Si": 0.0, "O": 0.35, "Hf": 0.13, "Ta": 0.52, "Ca": 0.0}, "threshold_shift_V": 0.036, "largest_force_left_eV_per_angstrom": 0.093, "dopants": {"Ca": {"effective_coordination_number": 3.83, "oxygen_bond_angstrom": 2.33, "share_of_its_oxygens_on_Si": 0.5, "share_of_its_oxygens_on_Hf": 0.38}, "Ta": {"effective_coordination_number": 5.31, "oxygen_bond_angstrom": 1.963, "share_of_its_oxygens_on_Si": 0.21, "share_of_its_oxygens_on_Hf": 0.64}}, "Si_O_Si_bridges": 44, "oxygens_on_one_Si": 8, "O_O_bonds": 0}, "structure_from_the_learned_potentials": {"cell_angstrom": [10.5, 10.5, 30.0], "elements": "Si Si O O O Si O Si Si O O Si O O Si O O O O O O Si O O Si Si Si Si O O O Si O O O O Si O Si O O O O O Si O O O Si O O Si O Si O O Si O O O Si O Si O O O O O Si O Si O Hf O Hf O O O O O O O O O Hf Hf Hf Hf O O O O O O O Hf Hf Hf O O O O O Hf Hf O O O O Hf O Hf O O O Hf O Hf Hf O Hf O O Hf O O O O Hf Hf Hf O Hf O O O O O Hf O Hf O O O Ta O Ta O Ta O O Ta O O O O O Ta Ta O O O O O O Ca Ca O O", "tags": "1101001110111000010010110100001001100010000000110111110001011111001110111111111111212121212221121122212222212222121221221212122121211121211112221111111111111111111111111", "positions_angstrom": [[9.866, 5.829, 12.856], [5.732, 7.528, 9.754], [6.332, 1.3, 5.461], [1.935, 7.793, 10.401], [5.314, 8.679, 8.668], [4.929, 1.329, 6.315], [5.34, 1.985, 12.01], [8.343, 3.884, 10.852], [1.142, 0.169, 12.042], [9.841, 3.925, 7.188], [6.971, 4.118, 11.646], [5.348, 0.457, 11.499], [0.758, 2.897, 11.857], [1.359, 10.039, 5.708], [8.41, 9.022, 7.655], [3.289, 8.158, 5.888], [5.456, 6.79, 6.684], [9.386, 4.925, 11.568], [3.045, 9.826, 7.901], [9.927, 9.384, 7.226], [4.418, 6.848, 10.306], [8.284, 3.799, 7.65], [2.335, 5.269, 10.188], [10.267, 0.681, 12.734], [10.483, 0.13, 6.353], [8.648, 8.449, 13.476], [7.74, 1.018, 6.235], [6.879, 6.454, 7.379], [4.402, 2.863, 6.395], [0.426, 1.409, 7.223], [1.13, 0.669, 10.492], [3.821, 6.833, 6.667], [3.861, 0.31, 5.624], [4.529, 4.303, 11.207], [3.909, 4.584, 19.584], [8.003, 7.577, 7.05], [0.567, 2.962, 7.614], [3.082, 6.84, 8.145], [1.342, 2.291, 10.451], [7.867, 2.301, 7.222], [8.279, 9.181, 9.247], [9.19, 0.723, 5.482], [6.716, 6.516, 8.998], [3.444, 5.372, 6.041], [4.472, 10.071, 8.674], [1.948, 3.514, 7.04], [4.787, 10.082, 12.786], [4.386, 0.066, 10.227], [2.856, 9.693, 6.27], [8.646, 6.828, 13.202], [8.847, 2.369, 11.165], [2.9, 6.721, 9.723], [6.555, 8.117, 11.02], [9.859, 2.214, 12.425], [8.104, 3.951, 9.242], [0.556, 2.949, 9.232], [3.469, 4.04, 6.99], [1.384, 9.148, 12.432], [7.447, 10.14, 7.017], [7.271, 8.858, 14.118], [5.566, 3.583, 12.208], [2.44, 0.971, 12.662], [1.903, 7.636, 12.054], [3.282, 7.251, 12.684], [3.98, 4.497, 8.495], [5.157, 0.792, 7.848], [0.704, 6.624, 12.462], [6.873, 0.13, 11.044], [3.48, 4.133, 10.021], [7.414, 4.981, 6.954], [7.733, 9.277, 10.793], [8.848, 9.044, 11.916], [7.575, 6.952, 20.331], [9.002, 5.569, 19.904], [7.591, 1.61, 20.422], [2.892, 2.64, 10.154], [9.658, 4.65, 17.102], [5.514, 9.424, 17.113], [2.088, 4.704, 17.486], [9.034, 0.442, 19.643], [7.489, 3.124, 18.911], [9.376, 2.698, 20.895], [2.35, 9.522, 24.53], [5.783, 7.804, 20.917], [2.348, 2.838, 23.005], [0.617, 1.472, 16.506], [5.848, 8.086, 23.01], [0.37, 6.519, 20.343], [4.098, 6.683, 22.524], [9.128, 2.033, 16.405], [9.35, 9.518, 24.535], [7.598, 9.205, 22.718], [2.348, 1.461, 24.477], [9.319, 7.867, 20.91], [4.155, 7.429, 18.61], [4.1, 0.172, 24.102], [2.267, 8.707, 18.993], [9.542, 3.923, 18.906], [2.349, 6.712, 24.48], [0.598, 9.205, 22.715], [0.601, 6.684, 22.524], [2.54, 9.488, 17.146], [0.598, 3.955, 22.712], [5.848, 2.838, 23.005], [7.6, 0.171, 24.103], [2.346, 4.27, 24.531], [7.597, 6.685, 22.524], [7.292, 7.752, 18.402], [4.097, 1.434, 22.521], [7.599, 5.421, 24.104], [0.601, 1.433, 22.519], [9.349, 2.837, 23.004], [7.42, 4.419, 15.432], [5.85, 4.266, 24.534], [5.306, 3.34, 16.866], [4.098, 5.422, 24.106], [7.6, 1.433, 22.52], [3.956, 0.438, 17.349], [0.599, 5.421, 24.102], [9.349, 6.708, 24.478], [0.386, 1.184, 20.38], [4.099, 3.956, 22.717], [0.856, 4.615, 19.79], [9.349, 8.087, 23.009], [2.446, 7.406, 20.743], [4.102, 9.208, 22.713], [9.349, 1.457, 24.473], [3.558, 5.037, 15.282], [2.35, 8.088, 23.008], [4.443, 1.098, 20.495], [0.6, 0.172, 24.101], [4.278, 0.922, 15.397], [4.338, 6.436, 20.428], [10.458, 9.913, 16.848], [5.848, 9.516, 24.539], [0.384, 2.312, 18.642], [9.349, 4.268, 24.532], [2.324, 2.224, 20.695], [2.361, 3.354, 18.842], [6.204, 0.229, 20.267], [1.615, 5.129, 15.681], [5.85, 1.456, 24.472], [7.599, 3.956, 22.715], [5.846, 6.707, 24.48], [5.667, 3.907, 18.781], [0.791, 3.209, 15.538], [5.657, 7.591, 17.391], [3.767, 10.181, 19.294], [9.142, 3.696, 15.428], [1.51, 0.396, 15.031], [5.83, 5.481, 17.634], [3.345, 0.07, 14.059], [5.421, 4.044, 13.752], [0.708, 7.508, 18.736], [5.59, 6.823, 15.629], [10.01, 8.774, 14.394], [6.185, 5.406, 20.103], [1.016, 8.942, 15.538], [5.418, 4.74, 15.587], [4.455, 2.189, 18.784], [2.932, 8.892, 14.696], [1.223, 7.122, 15.889], [5.797, 2.742, 20.875], [9.124, 2.804, 13.714], [1.219, 9.999, 20.031], [8.467, 9.755, 17.82], [5.32, 7.83, 13.411], [10.239, 5.102, 14.298], [2.425, 1.782, 17.423]]}, "structure_after_r2SCAN": {"cell_angstrom": [10.5, 10.5, 30.0], "elements": "Si Si O O O Si O Si Si O O Si O O Si O O O O O O Si O O Si Si Si Si O O O Si O O O O Si O Si O O O O O Si O O O Si O O Si O Si O O Si O O O Si O Si O O O O O Si O Si O Hf O Hf O O O O O O O O O Hf Hf Hf Hf O O O O O O O Hf Hf Hf O O O O O Hf Hf O O O O Hf O Hf O O O Hf O Hf Hf O Hf O O Hf O O O O Hf Hf Hf O Hf O O O O O Hf O Hf O O O Ta O Ta O Ta O O Ta O O O O O Ta Ta O O O O O O Ca Ca O O", "tags": "1101001110111000010010110100001001100010000000110111110001011111001110111111111111212121212221121122212222212222121221221212122121211121211112221111111111111111111111111", "positions_angstrom": [[9.828, 5.769, 12.798], [5.72, 7.521, 9.742], [6.332, 1.3, 5.461], [1.912, 7.766, 10.387], [5.314, 8.679, 8.668], [4.929, 1.329, 6.315], [5.303, 1.91, 12.005], [8.352, 3.807, 10.827], [1.175, 0.145, 12.009], [9.841, 3.925, 7.188], [6.994, 3.999, 11.651], [5.33, 0.388, 11.495], [0.745, 2.833, 11.848], [1.359, 10.039, 5.708], [8.41, 9.022, 7.655], [3.289, 8.158, 5.888], [5.456, 6.79, 6.684], [9.401, 4.845, 11.52], [3.045, 9.826, 7.901], [9.927, 9.384, 7.226], [4.41, 6.847, 10.309], [8.284, 3.799, 7.65], [2.343, 5.249, 10.194], [10.274, 0.604, 12.684], [10.483, 0.13, 6.353], [8.608, 8.334, 13.435], [7.74, 1.018, 6.235], [6.879, 6.454, 7.379], [4.402, 2.863, 6.395], [0.426, 1.409, 7.223], [1.157, 0.637, 10.459], [3.821, 6.833, 6.667], [3.861, 0.31, 5.624], [4.564, 4.268, 11.163], [3.741, 4.253, 19.504], [8.003, 7.577, 7.05], [0.567, 2.962, 7.614], [3.082, 6.84, 8.145], [1.346, 2.265, 10.432], [7.867, 2.301, 7.222], [8.279, 9.181, 9.247], [9.19, 0.723, 5.482], [6.716, 6.516, 8.998], [3.444, 5.372, 6.041], [4.472, 10.071, 8.674], [1.948, 3.514, 7.04], [4.779, 9.965, 12.749], [4.361, 0.039, 10.225], [2.856, 9.693, 6.27], [8.564, 6.721, 13.116], [8.861, 2.284, 11.092], [2.895, 6.704, 9.719], [6.541, 8.093, 11.018], [9.841, 2.13, 12.374], [8.104, 3.951, 9.242], [0.556, 2.949, 9.232], [3.469, 4.04, 6.99], [1.485, 9.134, 12.436], [7.447, 10.14, 7.017], [7.254, 8.731, 14.132], [5.563, 3.497, 12.156], [2.454, 0.954, 12.648], [1.879, 7.577, 12.032], [3.237, 7.125, 12.658], [3.98, 4.497, 8.495], [5.157, 0.792, 7.848], [0.627, 6.627, 12.418], [6.863, 0.094, 11.048], [3.482, 4.113, 10.008], [7.414, 4.981, 6.954], [7.722, 9.245, 10.784], [8.828, 8.984, 11.908], [7.392, 6.61, 20.212], [8.807, 5.235, 19.746], [7.41, 1.285, 20.283], [2.894, 2.623, 10.148], [9.604, 4.548, 17.013], [5.338, 9.188, 17.072], [1.999, 4.485, 17.41], [8.85, 0.156, 19.456], [7.315, 2.833, 18.795], [9.184, 2.349, 20.788], [2.159, 9.141, 24.41], [5.599, 7.464, 20.808], [2.157, 2.456, 22.885], [0.474, 1.293, 16.373], [5.656, 7.705, 22.89], [0.168, 6.187, 20.21], [3.907, 6.302, 22.404], [9.003, 1.992, 16.381], [9.159, 9.137, 24.415], [7.407, 8.824, 22.598], [2.156, 1.08, 24.357], [9.127, 7.517, 20.799], [3.948, 7.16, 18.523], [3.909, -0.209, 23.982], [2.071, 8.406, 18.914], [9.342, 3.613, 18.697], [2.158, 6.331, 24.36], [0.408, 8.824, 22.594], [0.41, 6.303, 22.403], [2.342, 9.228, 17.092], [0.407, 3.574, 22.592], [5.657, 2.457, 22.885], [7.408, -0.21, 23.983], [2.155, 3.889, 24.411], [7.406, 6.304, 22.404], [7.113, 7.461, 18.307], [3.906, 1.053, 22.401], [7.408, 5.04, 23.983], [0.41, 1.052, 22.399], [9.158, 2.456, 22.884], [7.337, 4.337, 15.385], [5.659, 3.885, 24.414], [5.232, 3.109, 16.755], [3.907, 5.04, 23.985], [7.409, 1.052, 22.4], [3.779, 0.178, 17.266], [0.408, 5.04, 23.982], [9.158, 6.327, 24.357], [0.202, 0.893, 20.243], [3.908, 3.575, 22.596], [0.649, 4.289, 19.655], [9.158, 7.706, 22.889], [2.248, 7.086, 20.646], [3.911, 8.827, 22.593], [9.158, 1.076, 24.353], [3.461, 4.831, 15.224], [2.159, 7.707, 22.887], [4.261, 0.799, 20.374], [0.408, -0.209, 23.981], [4.215, 0.724, 15.362], [4.15, 6.116, 20.303], [10.334, 9.767, 16.703], [5.657, 9.134, 24.419], [0.22, 2.031, 18.511], [9.158, 3.887, 24.412], [2.147, 1.917, 20.585], [2.169, 3.098, 18.734], [6.016, -0.088, 20.163], [1.533, 4.944, 15.61], [5.659, 1.075, 24.352], [7.408, 3.575, 22.595], [5.655, 6.326, 24.36], [5.494, 3.61, 18.662], [0.685, 3.048, 15.432], [5.472, 7.35, 17.32], [3.548, 9.898, 19.208], [9.053, 3.609, 15.341], [1.467, 0.223, 14.955], [5.592, 5.259, 17.568], [3.298, -0.09, 13.996], [5.374, 3.956, 13.69], [0.498, 7.223, 18.634], [5.487, 6.64, 15.543], [9.998, 8.596, 14.3], [6.005, 5.084, 20.003], [0.996, 8.76, 15.462], [5.324, 4.57, 15.521], [4.332, 1.869, 18.641], [2.921, 8.73, 14.678], [1.173, 6.942, 15.833], [5.625, 2.419, 20.763], [9.053, 2.691, 13.647], [1.008, 9.691, 19.945], [8.377, 9.389, 17.652], [5.311, 7.687, 13.334], [10.181, 5.012, 14.226], [2.263, 1.544, 17.314]]}, "run_times": ["melt and quench of 2 cells with the learned potential PET-MAD, 64 runs (169 atoms): 2,121 to 4,996 s each on 4 vCPUs (AMD EPYC, Intel Xeon).", "r²SCAN relaxation, 128 runs (169 atoms): 104 to 1,045 s each on 16 vCPUs (AMD EPYC, Intel Xeon).", "HSE06 single point, 4 runs (169 atoms): 406 to 755 s each on 16 vCPUs (AMD EPYC)."]}